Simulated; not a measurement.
{"material": "amorphous SiO₂/largely crystalline HfO₂ with an oxide layer of 75% Tb and 25% Y", "family": "dipole layers between amorphous silica and largely crystalline hafnia", "design": {"dopant": "Tb", "codopant": "Y", "share": 25}, "added_cations_1e14_per_cm2": {"Tb": 5.44, "Y": 1.81}, "method": "Learned potentials made this structure. NEP89 quenched the two films, and PET-MAD relaxed them, and then, with every mass set to 25 u, melted the middle of the stack at 5000 K, held it at 3200 K for 4.5 ps, cooled it to 1400 K in 9 ps and then to 100 K, and relaxed it. r²SCAN in our DFT code at 500 eV (PAW, Γ point, dipole correction) then relaxed it for up to 12 steps, towards 0.12 eV/Å. Atoms tagged 0 stayed where the potentials put them, and those tagged 2 moved as one body. The undoped stacks' and crystalline oxides' values were calculated beforehand in our DFT code, with the same PAW files. A threshold shift is the vacuum step of a blank, which is the same stack with a layer of HfO₂, less this stack's. The learned potential is poor for open 4f shells, so it melted Y in place of Tb, and only the DFT relaxation tells the two apart. There Tb is trivalent, with its 4f electrons held in the core, so their levels are left out of the gap.", "check_against_measurements": "This method missed its check: for six elements, differences between mean shifts were 0.32 V off, where 0.25 was allowed and predicting no change gives 0.44. That supports a large change's direction, and not its size. The other quantities are unchecked. No measured shift was compared for Tb. Measured with Y alone, in other stacks: −0.14 V for 0.1 nm of its oxide, and −0.22 V for 0.7 nm (Zheng et al., IEEE Transactions on Electron Devices, 2022).", "limits": "There is no silicon channel, gate metal or fixed charge, and the layer was put at the interface by hand. The potentials have no explicit long-range electrostatics. PET-MAD's energies favour large dipoles more than r²SCAN's do, so it probably exaggerates differences between layers. The slab's free faces can set its gap. The melt's height is fixed by an assumed volume for each oxide, which the added thickness mostly repeats.", "note": "This is one small glass. Its step scatters from glass to glass by 0.6 to 1.2 V, depending on the layer, so only the mean of many is a prediction. A state's shares are as our DFT code divides it among the atoms, and another division would give other shares.", "caution": "Some of these results are doubtful; see the notes after them.", "zero_of_the_shifts": "The blank only adds HfO₂ to HfO₂, which should shift nothing, yet its vacuum step lies 0.26 ± 0.05 V from that of the stack with no layer, for an unknown cause. So the zero of these shifts is unsure by about that much, and those from the blank were mostly more negative than the measured ones.", "threshold_shift_of_all_cells_V": {"mean": -0.45, "standard_error": 0.07, "cells": 126, "mean_from_the_stack_with_no_layer": -0.193}, "r2SCAN": {"vacuum_step_hafnia_less_silica_eV": -1.294, "slab_gap_eV": 4.311, "highest_filled_state_shares": {"Si": 0.01, "O": 0.95, "Hf": 0.02, "Tb": 0.02, "Y": 0.0}, "lowest_empty_state_shares": {"Si": 0.0, "O": 0.4, "Hf": 0.6, "Tb": 0.0, "Y": 0.0}, "threshold_shift_V": -0.322, "largest_force_left_eV_per_angstrom": 0.221, "dopants": {"Tb": {"effective_coordination_number": 5.46, "oxygen_bond_angstrom": 2.298, "share_of_its_oxygens_on_Si": 0.32, "share_of_its_oxygens_on_Hf": 0.72}, "Y": {"effective_coordination_number": 5.33, "oxygen_bond_angstrom": 2.251, "share_of_its_oxygens_on_Si": 0.55, "share_of_its_oxygens_on_Hf": 0.36}}, "Si_O_Si_bridges": 43, "oxygens_on_one_Si": 10, "O_O_bonds": 0}, "structure_from_the_learned_potentials": {"cell_angstrom": [10.5, 10.5, 29.0], "elements": "Si O Si O O O O O O Si O O O O Si Si O Si O Si O O O O Si O Si Si O O Si O O Si Si Si O O O Si O Si O O O Si Si Si Si O O O O O O O O O O O Si Si O O Si O O Si O O O O Hf O O O O O O O O O O O Hf Hf Hf O Hf O O O O O Hf Hf O O Hf O Hf O O O Hf O O O O Hf Hf O O Hf O O O O Hf Hf O O Hf Hf O O Hf O O Hf O O O Hf Hf O O O Hf O Hf O Hf O O Tb O O O O O O O Tb Tb O Tb O Y O Tb O Y Tb", "tags": "11101010110010101110000110000110000010011010110111100110111000100001110011112122211211121222111221212222121122212221211121121112211112211221222211111111111111111111", "positions_angstrom": [[4.899, 9.063, 14.174], [10.136, 1.008, 10.305], [2.85, 9.047, 11.705], [9.895, 1.526, 6.294], [6.216, 3.23, 12.524], [2.95, 8.216, 5.571], [5.556, 6.159, 11.871], [3.954, 6.67, 8.996], [7.718, 1.295, 11.717], [8.933, 0.324, 11.175], [7.539, 0.433, 5.525], [5.524, 9.154, 5.496], [1.858, 7.759, 11.788], [8.316, 4.594, 7.937], [6.548, 6.958, 10.913], [4.426, 3.384, 8.819], [3.928, 4.071, 13.231], [7.219, 4.569, 9.104], [1.913, 2.173, 10.578], [0.412, 2.685, 6.836], [1.203, 8.597, 7.483], [1.874, 0.763, 8.461], [1.94, 2.366, 6.42], [7.287, 5.996, 9.837], [8.91, 6.808, 12.78], [10.326, 4.081, 6.271], [7.068, 9.426, 5.966], [8.041, 10.284, 8.566], [0.317, 2.795, 8.465], [5.833, 8.124, 10.016], [2.236, 1.497, 12.015], [9.375, 7.399, 7.517], [2.1, 6.208, 7.066], [9.219, 7.242, 5.899], [4.06, 9.236, 6.226], [2.875, 1.327, 7.271], [1.417, 2.302, 13.123], [3.12, 4.274, 8.491], [8.546, 5.795, 5.574], [7.626, 2.895, 11.69], [6.068, 7.938, 14.155], [1.636, 7.568, 6.293], [7.767, 7.593, 11.869], [5.764, 4.244, 8.466], [7.56, 3.421, 10.184], [4.603, 3.125, 12.083], [8.265, 1.59, 6.402], [4.413, 8.207, 9.234], [0.783, 7.035, 10.79], [4.54, 3.245, 10.46], [7.951, 10.001, 10.126], [0.289, 7.352, 5.366], [3.415, 0.221, 6.227], [10.174, 6.396, 11.82], [3.436, 9.066, 10.199], [9.588, 9.929, 8.23], [8.209, 5.583, 13.603], [3.844, 1.694, 12.38], [9.389, 10.046, 12.471], [7.849, 1.303, 7.981], [10.303, 8.498, 8.28], [2.657, 5.803, 8.54], [1.526, 6.016, 9.74], [7.112, 9.356, 7.598], [8.732, 4.411, 6.393], [4.313, 8.902, 7.777], [8.168, 8.371, 5.365], [0.882, 1.639, 9.457], [1.994, 10.394, 11.975], [0.023, 8.112, 9.837], [4.19, 2.051, 7.917], [7.878, 3.098, 5.9], [5.992, 1.882, 19.361], [7.763, 0.592, 19.777], [0.761, 5.775, 19.967], [8.93, 3.406, 12.448], [0.81, 4.242, 23.634], [6.204, 5.697, 17.885], [4.312, 4.242, 23.634], [0.811, 9.491, 23.635], [9.563, 1.833, 21.625], [4.38, 0.722, 20.006], [0.684, 9.237, 16.395], [7.812, 9.49, 23.634], [9.712, 2.109, 19.333], [2.616, 1.935, 19.544], [6.11, 6.882, 19.461], [4.313, 9.491, 23.634], [2.425, 6.956, 19.487], [6.062, 9.808, 21.815], [6.06, 1.835, 21.625], [9.563, 9.808, 21.814], [9.774, 0.643, 17.869], [8.313, 9.69, 16.0], [2.602, 2.908, 14.678], [2.561, 8.34, 23.205], [4.308, 7.051, 23.572], [4.456, 2.404, 15.586], [9.563, 3.091, 23.207], [8.606, 1.756, 14.757], [4.312, 5.676, 22.104], [7.814, 4.241, 23.635], [7.814, 7.049, 23.575], [4.313, 1.801, 23.581], [9.691, 6.962, 19.539], [2.562, 4.56, 21.816], [2.686, 8.401, 18.098], [3.831, 8.922, 15.389], [9.563, 4.555, 21.812], [6.062, 3.09, 23.208], [9.563, 8.34, 23.206], [7.897, 3.172, 19.525], [0.812, 7.049, 23.579], [4.313, 0.429, 22.109], [2.556, 7.086, 21.621], [4.281, 6.208, 19.955], [0.813, 1.8, 23.58], [2.115, 1.073, 15.299], [9.056, 3.723, 14.378], [7.8, 9.948, 18.023], [2.564, 1.838, 21.626], [4.193, 3.102, 19.157], [0.923, 9.698, 18.413], [2.562, 3.092, 23.209], [9.53, 3.273, 17.521], [9.338, 8.546, 18.318], [0.736, 4.49, 17.164], [6.063, 4.558, 21.816], [6.063, 7.084, 21.623], [7.812, 4.382, 17.87], [7.872, 6.019, 19.969], [0.751, 6.168, 15.916], [9.405, 5.886, 17.771], [7.813, 0.426, 22.107], [0.812, 5.678, 22.105], [2.359, 0.65, 18.025], [6.553, 8.559, 18.658], [7.812, 1.799, 23.577], [0.814, 0.428, 22.108], [0.358, 3.512, 15.233], [7.814, 5.675, 22.105], [9.565, 7.083, 21.623], [6.062, 8.341, 23.204], [2.563, 9.812, 21.817], [6.109, 0.599, 17.56], [10.436, 0.838, 15.678], [2.457, 5.705, 17.911], [6.252, 3.061, 17.633], [7.507, 4.092, 15.67], [0.82, 8.273, 19.82], [5.711, 10.475, 14.47], [4.248, 5.798, 15.559], [2.405, 3.572, 16.587], [6.571, 1.914, 15.713], [3.793, 0.341, 16.449], [4.05, 8.962, 12.788], [5.748, 5.652, 13.92], [0.757, 0.647, 20.008], [7.78, 9.523, 13.819], [0.992, 3.13, 19.089], [4.372, 4.362, 17.282], [9.256, 7.835, 14.005], [2.675, 7.184, 16.16], [9.658, 7.666, 16.158]]}, "structure_after_r2SCAN": {"cell_angstrom": [10.5, 10.5, 29.0], "elements": "Si O Si O O O O O O Si O O O O Si Si O Si O Si O O O O Si O Si Si O O Si O O Si Si Si O O O Si O Si O O O Si Si Si Si O O O O O O O O O O O Si Si O O Si O O Si O O O O Hf O O O O O O O O O O O Hf Hf Hf O Hf O O O O O Hf Hf O O Hf O Hf O O O Hf O O O O Hf Hf O O Hf O O O O Hf Hf O O Hf Hf O O Hf O O Hf O O O Hf Hf O O O Hf O Hf O Hf O O Tb O O O O O O O Tb Tb O Tb O Y O Tb O Y Tb", "tags": "11101010110010101110000110000110000010011010110111100110111000100001110011112122211211121222111221212222121122212221211121121112211112211221222211111111111111111111", "positions_angstrom": [[4.842, 9.077, 13.963], [10.137, 1.076, 10.247], [2.756, 8.983, 11.596], [9.895, 1.526, 6.294], [6.039, 3.18, 12.576], [2.95, 8.216, 5.571], [5.68, 6.017, 11.78], [3.954, 6.67, 8.996], [7.679, 1.455, 11.626], [8.93, 0.527, 11.142], [7.539, 0.433, 5.525], [5.524, 9.154, 5.496], [1.812, 7.675, 11.754], [8.316, 4.594, 7.937], [6.532, 6.968, 10.839], [4.426, 3.384, 8.819], [3.66, 4.062, 13.071], [7.193, 4.666, 9.068], [1.914, 2.171, 10.576], [0.412, 2.685, 6.836], [1.203, 8.597, 7.483], [1.874, 0.763, 8.461], [1.94, 2.366, 6.42], [7.237, 6.174, 9.616], [8.995, 6.919, 12.67], [10.326, 4.081, 6.271], [7.068, 9.426, 5.966], [8.041, 10.284, 8.566], [0.317, 2.795, 8.465], [5.729, 8.2, 10.103], [2.127, 1.405, 11.983], [9.375, 7.399, 7.517], [2.1, 6.208, 7.066], [9.219, 7.242, 5.899], [4.06, 9.236, 6.226], [2.875, 1.327, 7.271], [1.14, 2.06, 13.055], [3.12, 4.274, 8.491], [8.546, 5.795, 5.574], [7.473, 3.043, 11.721], [6.011, 7.945, 13.976], [1.636, 7.568, 6.293], [7.772, 7.608, 11.765], [5.764, 4.244, 8.466], [7.472, 3.616, 10.242], [4.441, 3.09, 12.055], [8.265, 1.59, 6.402], [4.363, 8.215, 9.226], [0.756, 6.974, 10.728], [4.516, 3.16, 10.437], [7.984, 10.076, 10.162], [0.289, 7.352, 5.366], [3.415, 0.221, 6.227], [10.126, 6.293, 11.678], [3.264, 9.042, 10.073], [9.588, 9.929, 8.23], [8.423, 5.917, 13.823], [3.703, 1.644, 12.389], [9.433, 10.444, 12.533], [7.849, 1.303, 7.981], [10.303, 8.498, 8.28], [2.657, 5.803, 8.54], [1.501, 5.974, 9.692], [7.112, 9.356, 7.598], [8.732, 4.411, 6.393], [4.313, 8.902, 7.777], [8.168, 8.371, 5.365], [0.906, 1.663, 9.433], [1.879, 10.305, 11.907], [0.029, 8.116, 9.832], [4.19, 2.051, 7.917], [7.878, 3.098, 5.9], [5.851, 1.961, 18.984], [7.66, 0.711, 19.351], [0.638, 5.935, 19.525], [8.689, 3.703, 12.5], [0.668, 4.356, 23.18], [6.084, 5.884, 17.442], [4.17, 4.356, 23.18], [0.669, 9.605, 23.18], [9.421, 1.947, 21.171], [4.238, 0.79, 19.529], [0.563, 9.199, 15.92], [7.67, 9.604, 23.18], [9.524, 2.163, 18.894], [2.425, 2.115, 19.095], [5.969, 7.053, 19.016], [4.171, 9.604, 23.18], [2.301, 7.147, 19.048], [5.92, 9.922, 21.36], [5.918, 1.949, 21.171], [9.421, 9.921, 21.36], [9.598, 0.722, 17.415], [8.149, 9.677, 15.542], [2.444, 2.902, 14.594], [2.419, 8.454, 22.751], [4.166, 7.164, 23.118], [4.314, 2.5, 15.399], [9.421, 3.205, 22.753], [8.586, 1.924, 14.603], [4.17, 5.789, 21.65], [7.672, 4.355, 23.181], [7.672, 7.163, 23.121], [4.171, 1.915, 23.127], [9.562, 7.102, 19.108], [2.42, 4.674, 21.362], [2.616, 8.573, 17.665], [3.784, 8.968, 15.157], [9.421, 4.669, 21.358], [5.92, 3.204, 22.754], [9.421, 8.454, 22.751], [7.786, 3.297, 19.226], [0.67, 7.163, 23.124], [4.171, 0.542, 21.655], [2.414, 7.2, 21.166], [4.146, 6.335, 19.485], [0.671, 1.914, 23.126], [2.109, 1.015, 15.073], [9.009, 3.866, 14.423], [7.731, 10.082, 17.54], [2.422, 1.952, 21.172], [4.077, 3.226, 18.909], [0.718, 9.858, 17.897], [2.42, 3.206, 22.755], [9.31, 3.444, 17.078], [9.183, 8.639, 17.856], [0.637, 4.571, 16.899], [5.921, 4.672, 21.362], [5.921, 7.198, 21.168], [7.662, 4.543, 17.654], [7.714, 6.11, 19.504], [0.604, 6.208, 15.577], [9.272, 5.982, 17.41], [7.671, 0.539, 21.653], [0.67, 5.791, 21.65], [2.187, 0.759, 17.676], [6.456, 8.731, 18.272], [7.67, 1.913, 23.122], [0.672, 0.542, 21.654], [0.443, 3.678, 14.968], [7.672, 5.789, 21.651], [9.423, 7.197, 21.168], [5.92, 8.454, 22.75], [2.421, 9.926, 21.363], [6.02, 0.716, 17.146], [10.445, 0.563, 14.584], [2.309, 5.85, 17.522], [6.132, 3.199, 17.349], [7.201, 4.252, 15.331], [0.671, 8.433, 19.321], [5.645, 10.5, 14.128], [4.059, 5.871, 15.26], [2.299, 3.483, 16.561], [6.435, 2.061, 15.355], [3.786, 0.31, 16.334], [4.02, 8.902, 12.576], [5.755, 5.654, 13.923], [0.577, 0.768, 19.573], [7.611, 9.532, 13.472], [0.757, 3.273, 18.76], [4.242, 4.498, 17.043], [9.455, 8.161, 13.584], [2.47, 7.292, 15.767], [9.453, 7.64, 15.74]]}, "notes_on_the_results": {"known_limit": "Where our DFT code holds a lanthanide's 4f shell in the core, it uses pslibrary's PAW files with an added f projector. That projector was set by agreement with VASP, so a repeat in VASP isn't wholly independent. "}, "run_times": ["melt and quench of 2 cells with the learned potential PET-MAD, 64 runs (164 atoms): 2,499 to 4,549 s each on 4 vCPUs (AMD EPYC, Intel Xeon).", "r²SCAN relaxation in our DFT code, 127 runs (164 atoms): 147 to 1,082 s each on 16 vCPUs (AMD EPYC, Intel Xeon).", "HSE06 single point in our DFT code, 4 runs (164 atoms): 562 to 1,181 s each on 16 vCPUs (AMD EPYC, Intel Xeon)."]}